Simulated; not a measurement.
{"formula": "Mg3RhGa2", "space_group": "Immm", "property": "Bader charges", "method": {"name": "r²SCAN, with Bader's analysis of the density", "program": "our DFT code", "known_error": "In our tests on over 100 crystals, our DFT code's and VASP's mean charges of an element differed by 0.01 e in the median, and by about 0.3 e at most, in perchlorates, where our DFT code's match a calculation with all the electrons."}, "notes": ["Sites are numbered by element in the order of the structure's list, and are given only where an element's atoms differ by 0.05 e or more.", "A Bader charge is not an oxidation state: in a salt it's usually smaller, and in an alloy it also counts how the atoms share the space.", "Our own script averages the atoms' charges, and gives any maximum of the density on a bond between two like atoms of a non-metal or metalloid to those atoms.", "Electrons between the atoms, as in an electride, count as an atom's unless the density has a maximum there."], "values": {"mean_charges_e": {"Mg": 1.51, "Rh": -1.69, "Ga": -1.42}, "charges_of_unlike_sites_e": {"Mg1": 1.56, "Mg2": 1.48}, "mean_basin_volumes_Å3": {"Mg": 7.0, "Rh": 26.6, "Ga": 29.8}}, "structure": {"cell": {"a": 3.218, "b": 4.399, "c": 15.128}, "sites": [["Mg", "2a", 0, 0, 0], ["Mg", "4j", 0.5, 0, 0.1872], ["Rh", "2c", 0.5, 0.5, 0], ["Ga", "4j", 0.5, 0, 0.3716]], "relaxed_in": "r²SCAN", "starting_structure": "a calculated one from the Alexandria database"}, "ground_state": {"method": "r²SCAN", "program": "our DFT code", "energy_above_hull_meV_per_atom": 53, "magnetic_order": "none"}, "run_times": {"this_property": ["Our DFT code, r²SCAN single point with Bader charges (6 atoms, 972 k-points): 20 s on 4 vCPUs (AMD EPYC)."]}}